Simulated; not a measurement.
{"formula": "La3Fe2O10", "space_group": "C2/m", "property": "surface energy and work function", "of": {"face": "(1 1 0)", "terminations": ["O, with Fe at 0.14 Å, O at 0.30 Å and La at 0.67 Å beneath it as cut", "O, with O at 0.90 Å beneath it as cut"]}, "method": {"name": "r²SCAN on a slab", "program": "dft", "known_error": "In our r²SCAN tests on four faces of Fe and Ni, work functions were 0.25 to 1.0 eV too low, and Fe's mean surface energy matched measurement; other magnets' are untested."}, "notes": ["The slab was started in the crystal's magnetic order, and no other was tried at the face.", "The surface stress is rough: in our test on one face of a metal, it went from 0.8 to 1.9 N/m with the mesh and the thickness.", "The moments are sizes, for each element's outermost atoms, however deep those lie. Each is within a sphere whose radius is about 0.4 of its atom's shortest bond, so a change in that bond at the face changes the value by that alone.", "The cut parts a slightly buckled plane of atoms, and a face that ends in the whole plane can have very different values.", "The cut breaks 13.5 La–O (2.44 to 2.67 Å) and 8.1 Fe–O (1.83 to 1.87 Å) bonds per nm², for the two new faces together.", "The slab's two sides differ, so its energy and stress are their means, and any pair of numbers is in the order of the terminations.", "The slab's atoms weren't shaken in DFT, so any distortion that orders the orbitals at the face may have been missed. In our tests with a U on six faces whose ions have a choice of orbitals, shaking lowered two surface energies, by 12 and 23%.", "The slab is bare and stoichiometric. A learned potential (PET-OMat) chose its cut and starting positions, from which r²SCAN relaxed it, with its middle held. A reconstruction may have been missed, and no other thickness was tried.", "The remaining notes are on the crystal's structure and ground state.", "Without a U, r²SCAN can turn an insulating oxide or halide with moments into a metal.", "r²SCAN can give a metal moments that are too large, or that the real one lacks, and can choose the wrong order."], "caution": "Some of these results are doubtful; see the notes after them.", "structure": {"cell": {"a": 7.692, "b": 7.735, "c": 7.1, "beta": 114.95}, "sites": [["La", "2a", 0, 0, 0], ["La", "4h", 0, 0.2506, 0.5], ["Fe", "4i", 0.3521, 0, 0.8017], ["O", "4i", 0.0953, 0, 0.721], ["O", "4i", 0.3217, 0, 0.5332], ["O", "4i", 0.3799, 0, 0.0765], ["O", "8j", 0.1492, 0.2639, 0.2216]], "relaxed_in": "r²SCAN", "starting_structure": "a guess, made by putting other elements into another crystal's structure, and relaxing or resizing it with learned potentials", "slab": {"atoms": 30, "thickness_A": 10.4, "surface_cell": {"a": 5.45, "b": 7.1, "gamma": 107.3}}}, "values": {"mean_surface_energy_J_per_m2": 0.78, "work_function_eV": null, "mean_tensile_surface_stress_averaged_over_directions_N_per_m": 1.0, "outer_atoms_move_out_from_slab_middle_A": [{"O": -0.3}, {"O": -0.12}], "moment_within_spheres_of_topmost_atoms_μB": [{"Fe": 2.82}, {"Fe": 2.0}], "their_moment_within_spheres_in_the_crystal_μB": [{"Fe": 2.24}, {"Fe": 2.24}]}, "ground_state": {"method": "r²SCAN", "program": "dft", "energy_above_hull_meV_per_atom": 41, "magnetic_order": "ferromagnetic"}, "notes_on_the_results": {"notes": ["The crystal has next to no gap, but the slab has one of 0.38 eV, and its Fermi level is taken at the middle of that. So its levels are unreliable, and aren't given as values.", "Relaxing forms new O–O bonds of 1.30 Å.", "It moves O atoms by up to 1.2 Å, so the values are of a face that has rearranged, and may no longer end as it was cut.", "In r²SCAN+U (U = 2.5 eV on Fe) the crystal is a metal. Here it's relaxed and cut without the U, which our slabs keep only for closed shells, or for magnets with a clear gap. The slab's d or f electrons may still have settled in other orbitals than the crystal's, which isn't checked directly."]}, "run_times": {"this_property": ["The learned potential PET-OMat, first guess at the structure, which DFT may not use (15 atoms): 10 s on 4 vCPUs (AMD EPYC).", "The learned potential PET-OMat, screening and relaxations of candidate slabs, 3 runs (at most 96 atoms): from 3.2 min (1 face) to 11 min (14 faces) on 16 vCPUs (AMD EPYC), summing to 18 min.", "r²SCAN relaxation in a fixed cell, 3 runs (spin-polarised, cell with vacuum): from 7.0 min (30 atoms, 42 k-points, 12 steps) to 8.5 min (30 atoms, 49 k-points, 12 steps) on 16 vCPUs (Intel Xeon), summing to 24 min.", "r²SCAN single point, 6 runs (spin-polarised): from 50 s (15 atoms, 1,280 k-points) to 5.3 min (30 atoms, 100 k-points, cell with vacuum) on 16 vCPUs, summing to 18 min.", "r²SCAN single point with band energies, 3 runs (spin-polarised, cell with vacuum): from 4.5 min (30 atoms, 100 k-points, bands at 38 k-points) to 13 min (60 atoms, 64 k-points, bands at 20 k-points) on 16 vCPUs (Intel Xeon), summing to 24 min.", "Together these used 22 vCPU-hours.", "These runs were for 3 cuts of its faces together."]}}